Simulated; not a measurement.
{"material": "amorphous W₆₅Al₁₉Ni₁₆", "family": "amorphous metals", "design": {"base": "W", "second": "Al", "second_percent": 19, "third": "Ni", "third_percent": 16, "fourth": null, "fourth_percent": 0}, "nominal_atomic_percent": {"Al": 19.0, "Ni": 16.0, "W": 65.0}, "method": "The learned potential PET-MAD-S 1.6 cooled 6 melts of about 100 atoms (starting temperature 3000 to 3300 K) at 33 to 100 K/ps, with its pressure corrected to DFT's, to 45% of their starting temperature, and then to 300 K in a few ps. r²SCAN then relaxed each glass's atoms and volume at 0 K. So fast a quench leaves more disorder than a real glass has, and the composition may really crystallise or unmix. VASP then calculated the cells in r²SCAN at one k-point, without spin. A cell counts as relaxed if no force is over 0.15 eV/Å. A learned potential proposes how the ions follow a strain, and directions in which it slides are pinned. That can leave one cell's modulus a fifth too high. The moduli are Voigt's averages, an upper bound. Neighbours are counted within the mean of their solid-angle shells, and their means are over the atoms. The mean bond length is over all those pairs. The check against measurements used each kind of bond's median instead, and not this mean. The formation energy is from the elements' crystals and molecules, whose runs had their own cutoff and k-meshes, with no correction.", "check_against_measurements": {"summary": "Against measurements on amorphous metals, this method's mean error, and its root-mean-square error in a change, were: density 3% high and 9% (31 cases); Young's modulus 9% low and 17% (58 cases, and 2 with no value). Over amorphous materials of all sorts, they were 1% high and 2% for 50 bond lengths, and 1% high and 13% for 53 coordination numbers. No formation energy or thermal conductivity was compared. Magnetisations were compared almost only for alloys rich in Fe, Co and Ni. The spins start parallel, so a dilute alloy can keep a moment here and really be no ferromagnet, as Co₄₅Y₅₅ did, with 0.12 T.", "properties": {"density": {"bar": "missed, with an error in a change of 9%, against a bar of 5.5% and 80% for predicting no change", "least_change_taken_as_resolved": "10%"}, "Young's modulus": {"bar": "missed, with an error in a change of 17% (20% among films), against a bar of 11% and 81% for predicting no change", "least_change_taken_as_resolved": "22%"}}}, "density_g_per_cm3": {"mean": 14.771, "standard_error": 0.011, "cells": 6}, "youngs_modulus_gpa": null, "mean_coordination": {"mean": 12.55, "standard_error": 0.067, "cells": 6}, "mean_bond_length_angstrom": {"mean": 2.817, "standard_error": 0.003, "cells": 6}, "formation_energy_ev_per_atom": {"mean": 0.187, "standard_error": 0.006, "cells": 6}, "reuss_lower_bound_on_youngs_modulus_gpa": null, "neighbours": {"Al": {"Al": {"number": 1.684, "median_distance_angstrom": 2.779}, "Ni": {"number": 2.281, "median_distance_angstrom": 2.496}, "W": {"number": 8.132, "median_distance_angstrom": 2.794}}, "Ni": {"Al": {"number": 2.708, "median_distance_angstrom": 2.496}, "Ni": {"number": 1.292, "median_distance_angstrom": 2.525}, "W": {"number": 7.167, "median_distance_angstrom": 2.698}}, "W": {"Al": {"number": 2.377, "median_distance_angstrom": 2.794}, "Ni": {"number": 1.764, "median_distance_angstrom": 2.698}, "W": {"number": 8.882, "median_distance_angstrom": 2.867}}}, "notes_on_the_results": {"why_null": "Values of youngs_modulus_gpa and reuss_lower_bound_on_youngs_modulus_gpa that aren't known to be sound are left out.", "remarks": ["1 of the 6 melts showed Bragg peaks at first, and ended amorphous only when cooled again, faster."]}, "run_times": ["melt and quench on the learned potential PET-MAD-S 1.6, 6 runs (97 to 103 atoms): 3,681 to 5,333 s each on 4 vCPUs (Intel Xeon).", "r²SCAN relaxation in VASP, 6 runs (97 to 103 atoms): 1,267 to 2,462 s each on 16 vCPUs (AMD EPYC, Intel Xeon).", "r²SCAN elastic constants in VASP, 6 runs (97 to 103 atoms): 1,863 to 4,228 s each on 16 vCPUs (AMD EPYC, Intel Xeon)."]}